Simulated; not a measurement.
{"formula": "Ca3N2", "space_group": "C2/m", "property": "infrared spectrum", "method": {"name": "r²SCAN, from the harmonic vibrations at Γ and the Born charges", "program": "dft", "known_error": "In our tests of r²SCAN on 200 measured infrared and Raman lines of 41 crystals, half of the frequencies were within 1.6% and nine in ten within 7%, soft ones worst, but no intensity was compared with a measurement."}, "notes": ["By symmetry, the optical modes are 14Ag + 7Bg, seen in Raman spectra alone; and 7Au + 14Bu, seen in infrared spectra alone.", "Only a few kinds of bond are examined in naming a mode's motion, so it may also stretch others.", "The lines are at their harmonic, transverse frequencies. Stability away from Γ wasn't calculated. Intensities are areas, averaged over directions and for a mole of the formula as it's written. A relative one has the largest as 100, and is null where symmetry forbids the line. Brackets give the direction of the field that is absorbed. Only the main shares of the kinetic energy are given.", "The remaining notes are on the crystal's structure and ground state.", "A real form can lie above another if it is made at high pressure or temperature. DFT can also misrank two forms, as r²SCAN puts rutile above anatase, and hcp Co above bcc.", "The gap in r²SCAN is typically 20 to 30% too narrow, by our tests."], "caution": "Some of these results are doubtful; see the notes after them.", "structure": {"cell": {"a": 14.872, "b": 3.777, "c": 9.299, "beta": 100.51}, "sites": [["Ca", "2a", 0, 0, 0], ["Ca", "4i", 0.0302, 0, 0.6597], ["Ca", "4i", 0.2904, 0, 0.3791], ["Ca", "4i", 0.3278, 0, 0.0346], ["Ca", "4i", 0.3732, 0, 0.7216], ["N", "4i", 0.141, 0, 0.4881], ["N", "4i", 0.1825, 0, 0.1305], ["N", "4i", 0.4692, 0, 0.1885]], "relaxed_in": "r²SCAN", "starting_structure": "a calculated one from the Materials Project"}, "values": {"infrared_active_lines": 21, "strongest_line_cm-1": 360, "its_intensity_km_per_mol": 1003, "total_intensity_km_per_mol": 4731, "highest_polar_longitudinal_frequency_cm-1": 578, "lines": [{"frequency_cm-1": 81, "symmetry": "Au (∥ b)", "relative_intensity": 3, "raman_active": false, "kinetic_energy": "Ca 85%, N 15%"}, {"frequency_cm-1": 81, "symmetry": "Bg", "relative_intensity": null, "raman_active": true, "kinetic_energy": "Ca 86%"}, {"frequency_cm-1": 88, "symmetry": "Ag", "relative_intensity": null, "raman_active": true, "kinetic_energy": "Ca 96%"}, {"frequency_cm-1": 97, "symmetry": "Bu (⊥ b)", "relative_intensity": 5, "raman_active": false, "kinetic_energy": "Ca 91%"}, {"frequency_cm-1": 122, "symmetry": "Bu (⊥ b)", "relative_intensity": 9, "raman_active": false, "kinetic_energy": "Ca 87%"}, {"frequency_cm-1": 126, "symmetry": "Ag", "relative_intensity": null, "raman_active": true, "kinetic_energy": "Ca 88%"}, {"frequency_cm-1": 150, "symmetry": "Bu (⊥ b)", "relative_intensity": 9, "raman_active": false, "kinetic_energy": "Ca 90%"}, {"frequency_cm-1": 153, "symmetry": "Au (∥ b)", "relative_intensity": 14, "raman_active": false, "kinetic_energy": "Ca 93%"}, {"frequency_cm-1": 155, "symmetry": "Au (∥ b)", "relative_intensity": 0, "raman_active": false, "kinetic_energy": "Ca 77%, N 23%"}, {"frequency_cm-1": 165, "symmetry": "Bg", "relative_intensity": null, "raman_active": true, "kinetic_energy": "Ca 83%, N 17%"}, {"frequency_cm-1": 166, "symmetry": "Bu (⊥ b)", "relative_intensity": 10, "raman_active": false, "kinetic_energy": "Ca 88%"}, {"frequency_cm-1": 193, "symmetry": "Ag", "relative_intensity": null, "raman_active": true, "kinetic_energy": "Ca 68%, N 32%"}, {"frequency_cm-1": 193, "symmetry": "Bg", "relative_intensity": null, "raman_active": true, "kinetic_energy": "Ca 84%, N 16%"}, {"frequency_cm-1": 196, "symmetry": "Au (∥ b)", "relative_intensity": 0, "raman_active": false, "kinetic_energy": "Ca 89%"}, {"frequency_cm-1": 196, "symmetry": "Ag", "relative_intensity": null, "raman_active": true, "kinetic_energy": "Ca 84%, N 16%"}, {"frequency_cm-1": 202, "symmetry": "Bu (⊥ b)", "relative_intensity": 7, "raman_active": false, "kinetic_energy": "Ca 60%, N 40%"}, {"frequency_cm-1": 211, "symmetry": "Bg", "relative_intensity": null, "raman_active": true, "kinetic_energy": "Ca 78%, N 22%"}, {"frequency_cm-1": 216, "symmetry": "Bu (⊥ b)", "relative_intensity": 16, "raman_active": false, "kinetic_energy": "Ca 81%, N 19%"}, {"frequency_cm-1": 228, "symmetry": "Ag", "relative_intensity": null, "raman_active": true, "kinetic_energy": "Ca 90%"}, {"frequency_cm-1": 258, "symmetry": "Ag", "relative_intensity": null, "raman_active": true, "kinetic_energy": "Ca 84%, N 16%"}, {"frequency_cm-1": 265, "symmetry": "Bu (⊥ b)", "relative_intensity": 26, "raman_active": false, "kinetic_energy": "N 51%, Ca 49%", "motion": "stretches Ca–N"}, {"frequency_cm-1": 268, "symmetry": "Ag", "relative_intensity": null, "raman_active": true, "kinetic_energy": "Ca 76%, N 24%"}, {"frequency_cm-1": 275, "symmetry": "Ag", "relative_intensity": null, "raman_active": true, "kinetic_energy": "Ca 55%, N 45%", "motion": "stretches Ca–N"}, {"frequency_cm-1": 291, "symmetry": "Bu (⊥ b)", "relative_intensity": 87, "raman_active": false, "kinetic_energy": "Ca 51%, N 49%", "motion": "stretches Ca–N"}, {"frequency_cm-1": 299, "symmetry": "Ag", "relative_intensity": null, "raman_active": true, "kinetic_energy": "Ca 60%, N 40%"}, {"frequency_cm-1": 313, "symmetry": "Bu (⊥ b)", "relative_intensity": 4, "raman_active": false, "kinetic_energy": "Ca 96%"}, {"frequency_cm-1": 323, "symmetry": "Ag", "relative_intensity": null, "raman_active": true, "kinetic_energy": "N 67%, Ca 33%", "motion": "stretches Ca–N"}, {"frequency_cm-1": 332, "symmetry": "Bg", "relative_intensity": null, "raman_active": true, "kinetic_energy": "N 75%, Ca 25%", "motion": "stretches Ca–N"}, {"frequency_cm-1": 334, "symmetry": "Bu (⊥ b)", "relative_intensity": 19, "raman_active": false, "kinetic_energy": "N 56%, Ca 44%"}, {"frequency_cm-1": 338, "symmetry": "Au (∥ b)", "relative_intensity": 40, "raman_active": false, "kinetic_energy": "N 81%, Ca 19%", "motion": "stretches Ca–N"}, {"frequency_cm-1": 339, "symmetry": "Bu (⊥ b)", "relative_intensity": 67, "raman_active": false, "kinetic_energy": "N 54%, Ca 46%", "motion": "stretches Ca–N"}, {"frequency_cm-1": 347, "symmetry": "Au (∥ b)", "relative_intensity": 2, "raman_active": false, "kinetic_energy": "N 74%, Ca 26%", "motion": "stretches Ca–N"}, {"frequency_cm-1": 350, "symmetry": "Bg", "relative_intensity": null, "raman_active": true, "kinetic_energy": "N 78%, Ca 22%", "motion": "stretches Ca–N"}, {"frequency_cm-1": 354, "symmetry": "Bg", "relative_intensity": null, "raman_active": true, "kinetic_energy": "N 78%, Ca 22%", "motion": "stretches Ca–N"}, {"frequency_cm-1": 360, "symmetry": "Au (∥ b)", "relative_intensity": 100, "raman_active": false, "kinetic_energy": "N 71%, Ca 29%", "motion": "stretches Ca–N"}, {"frequency_cm-1": 371, "symmetry": "Bu (⊥ b)", "relative_intensity": 19, "raman_active": false, "kinetic_energy": "N 69%, Ca 31%", "motion": "stretches Ca–N"}, {"frequency_cm-1": 390, "symmetry": "Ag", "relative_intensity": null, "raman_active": true, "kinetic_energy": "N 78%, Ca 22%", "motion": "stretches Ca–N"}, {"frequency_cm-1": 425, "symmetry": "Ag", "relative_intensity": null, "raman_active": true, "kinetic_energy": "N 79%, Ca 21%", "motion": "stretches Ca–N"}, {"frequency_cm-1": 445, "symmetry": "Ag", "relative_intensity": null, "raman_active": true, "kinetic_energy": "N 87%", "motion": "stretches Ca–N"}, {"frequency_cm-1": 458, "symmetry": "Bu (⊥ b)", "relative_intensity": 12, "raman_active": false, "kinetic_energy": "N 89%", "motion": "stretches Ca–N"}, {"frequency_cm-1": 522, "symmetry": "Bu (⊥ b)", "relative_intensity": 21, "raman_active": false, "kinetic_energy": "N 89%", "motion": "stretches Ca–N"}, {"frequency_cm-1": 542, "symmetry": "Ag", "relative_intensity": null, "raman_active": true, "kinetic_energy": "N 89%", "motion": "stretches Ca–N"}]}, "ground_state": {"method": "r²SCAN", "program": "dft", "energy_above_hull_meV_per_atom": 39, "magnetic_order": "none"}, "notes_on_the_results": {"notes": ["The second strongest line, at 291 cm⁻¹, is 87% as strong as the strongest, so a small error could make them change places.", "The Born charges, as means over directions and each element's atoms, are 2.02 for Ca and −3.02 for N.", "The remaining notes are on the crystal's structure and ground state.", "The crystal lies 39 meV per atom above another structure of this formula, one from the Materials Project in space group Ia-3."]}, "run_times": {"this_property": ["r²SCAN DFPT Γ-point phonons, permittivity and Born charges with their ground state (15 atoms, 60 k-points, further k-points of its own for the field's response): 45 s on 16 vCPUs (AMD EPYC)."]}}